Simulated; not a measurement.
{"formula": "Al2BiP", "space_group": "I-42d", "property": "Bader charges", "method": {"name": "r²SCAN+rVV10, with Bader's analysis of the density", "program": "our DFT code", "known_error": "In our tests on over 100 crystals, our DFT code's and VASP's mean charges of an element differed by 0.01 e in the median, and by about 0.3 e at most, in perchlorates, where our DFT code's match a calculation with all the electrons."}, "notes": ["A Bader charge is not an oxidation state: in a salt it's usually smaller, and in an alloy it also counts how the atoms share the space.", "Our own script averages the atoms' charges, and gives any maximum of the density on a bond between two like atoms of a non-metal or metalloid to those atoms.", "The values leave out spin–orbit coupling.", "The remaining notes are on the crystal's structure and ground state.", "Without spin–orbit coupling, the gap in r²SCAN+rVV10 of a compound of Pb, Bi or Po can be far wider than the real one, as it is in PbTe and Bi₂Te₃.", "With spin–orbit coupling a gap in r²SCAN+rVV10 is usually too narrow, so it needn't be nearer the real one than the gap without."], "structure": {"cell": {"a": 5.901, "c": 11.65}, "sites": [["Al", "8d", 0.297, 0.25, 0.125], ["Bi", "4a", 0, 0, 0], ["P", "4b", 0, 0, 0.5]], "relaxed_in": "r²SCAN+rVV10", "starting_structure": "a calculated one from the Alexandria database"}, "values": {"mean_charges_e": {"Al": 1.93, "Bi": -1.66, "P": -2.2}, "mean_basin_volumes_Å3": {"Al": 8.8, "Bi": 46.7, "P": 37.1}}, "ground_state": {"method": "r²SCAN+rVV10", "program": "our DFT code", "energy_above_hull_meV_per_atom": 66, "magnetic_order": "none"}, "run_times": {"this_property": ["Our DFT code, r²SCAN+rVV10 single point with Bader charges (8 atoms, 200 k-points): 23 s on 4 vCPUs (AMD EPYC)."]}}